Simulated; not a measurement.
{"formula": "Na2Nb4O7(SeO3)4", "space_group": "P-1", "property": "electric field gradients and quadrupole couplings", "method": {"name": "r²SCAN", "program": "dft", "known_error": "In our tests on 74 crystals, 83 quadrupole couplings of various elements lay typically 10% from the measured ones, and within 25% four times in five, though small ones can be far off."}, "notes": ["The gradients are for atoms at rest. Vzz is the tensor's principal value of largest size. A coupling is the size of eQVzz/h, for the isotope's tabulated quadrupole moment Q (Stone, IAEA, INDC(NDS)-0833, 2021). A site's number counts its element's sites in the structure's order.", "The remaining notes are on the crystal's structure and ground state.", "The gap in r²SCAN is typically 20 to 30% too narrow, by our tests."], "caution": "Some of these results are doubtful; see the notes after them.", "values": {"sites": {"Na": {"Vzz_1e21_V_per_m2": 0.94, "asymmetry": 0.9, "Vzz_axis": "at 84° to its shortest bond (to O)", "isotope": "23Na", "quadrupole_coupling_size_MHz": 2.37, "highest_NQR_line_MHz": 1.34}, "Nb1": {"Vzz_1e21_V_per_m2": -5.77, "asymmetry": 0.71, "isotope": "93Nb", "quadrupole_coupling_size_MHz": 44.6, "highest_NQR_line_MHz": 7.12}, "Nb2": {"Vzz_1e21_V_per_m2": -6.81, "asymmetry": 0.3, "isotope": "93Nb", "quadrupole_coupling_size_MHz": 52.7, "highest_NQR_line_MHz": 8.72}, "Se1": {"Vzz_1e21_V_per_m2": -35.1, "asymmetry": 0.1}, "Se2": {"Vzz_1e21_V_per_m2": -37.5, "asymmetry": 0.23}, "O1": {"Vzz_1e21_V_per_m2": 2.81, "asymmetry": 0.86, "isotope": "17O", "quadrupole_coupling_size_MHz": 1.74, "highest_NQR_line_MHz": 0.471}, "O2": {"Vzz_1e21_V_per_m2": -2.59, "asymmetry": 0.72, "isotope": "17O", "quadrupole_coupling_size_MHz": 1.6, "highest_NQR_line_MHz": 0.443}, "O3": {"Vzz_1e21_V_per_m2": 13.2, "asymmetry": 0.13, "isotope": "17O", "quadrupole_coupling_size_MHz": 8.2, "highest_NQR_line_MHz": 2.45}, "O4": {"Vzz_1e21_V_per_m2": 13.7, "asymmetry": 0.19, "isotope": "17O", "quadrupole_coupling_size_MHz": 8.51, "highest_NQR_line_MHz": 2.53}, "O5": {"Vzz_1e21_V_per_m2": 12.3, "asymmetry": 0.02, "isotope": "17O", "quadrupole_coupling_size_MHz": 7.6, "highest_NQR_line_MHz": 2.28}, "O6": {"Vzz_1e21_V_per_m2": 13.2, "asymmetry": 0.15, "isotope": "17O", "quadrupole_coupling_size_MHz": 8.15, "highest_NQR_line_MHz": 2.43}, "O7": {"Vzz_1e21_V_per_m2": 14.4, "asymmetry": 0.28, "isotope": "17O", "quadrupole_coupling_size_MHz": 8.94, "highest_NQR_line_MHz": 2.64}, "O8": {"Vzz_1e21_V_per_m2": 14.3, "asymmetry": 0.2, "isotope": "17O", "quadrupole_coupling_size_MHz": 8.84, "highest_NQR_line_MHz": 2.63}, "O9": {"Vzz_1e21_V_per_m2": -1.13, "asymmetry": 0.78, "isotope": "17O", "quadrupole_coupling_size_MHz": 0.702, "highest_NQR_line_MHz": 0.192}, "O10": {"Vzz_1e21_V_per_m2": -0.94, "asymmetry": 0.9, "isotope": "17O", "quadrupole_coupling_size_MHz": 0.581, "highest_NQR_line_MHz": 0.156}}}, "structure": {"cell": {"a": 3.944, "b": 10.198, "c": 10.942, "alpha": 106.09, "beta": 90.04, "gamma": 97.76}, "sites": [["Na", "2i", 0.2726, 0.4367, 0.3612], ["Nb", "2i", 0.0688, 0.054, 0.1816], ["Nb", "2i", 0.1613, 0.3137, 0.7956], ["Se", "2i", 0.157, 0.6758, 0.9159], ["Se", "2i", 0.216, 0.7821, 0.5141], ["O", "1a", 0, 0, 0], ["O", "2i", 0.042, 0.1282, 0.7997], ["O", "2i", 0.0646, 0.1501, 0.3738], ["O", "2i", 0.1042, 0.262, 0.1714], ["O", "2i", 0.101, 0.276, 0.6095], ["O", "2i", 0.1442, 0.3781, 0.9882], ["O", "2i", 0.189, 0.5256, 0.8029], ["O", "2i", 0.259, 0.6336, 0.542], ["O", "2i", 0.3781, 0.6746, 0.206], ["O", "2i", 0.4683, 0.9276, 0.8072]], "relaxed_in": "r²SCAN", "starting_structure": "a calculated one from the Materials Project"}, "ground_state": {"method": "r²SCAN", "program": "dft", "energy_above_hull_meV_per_atom": 0, "magnetic_order": "none"}, "notes_on_the_results": {"notes": ["Where the asymmetry is near 1, Vzz's sign and axis say little."]}, "run_times": {"this_property": ["r²SCAN single point with electric field gradients (29 atoms, 108 k-points): 17 s on 16 vCPUs (AMD EPYC)."]}}